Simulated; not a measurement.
{"formula": "Na4CeY3Se8", "space_group": "R-3m", "property": "band gap", "method": {"name": "HSE06, without phonons or spin–orbit coupling", "program": "dft", "known_error": "We have no test on such magnets, and in our tests on 44 magnetic insulators of 3d metals HSE06 missed the measured gap by 0.7 eV on average."}, "notes": ["The remaining notes are on the crystal's structure and ground state.", "r²SCAN leaves the 4f electron of trivalent Ce at the Fermi level, which can make an insulator a metal. A partly filled 4f shell has several states in r²SCAN, and a calculation can end in one that is up to 0.1 eV per atom above the lowest.", "r²SCAN+rVV10 can choose the wrong magnetic order, or give one to a crystal that really has none."], "caution": "The crystal's structure or ground state is in some doubt; see the notes after the results.", "structure": {"cell": {"a": 8.321, "c": 20.585}, "sites": [["Na", "3a", 0, 0, 0], ["Na", "9e", 0.5, 0, 0], ["Ce", "3b", 0, 0, 0.5], ["Y", "9d", 0.5, 0, 0.5], ["Se", "6c", 0, 0, 0.2441], ["Se", "18h", 0.1625, 0.8375, 0.0881]], "relaxed_in": "r²SCAN+rVV10", "starting_structure": "a calculated one from the Alexandria database"}, "values": {"band_gap_eV": 2.73, "gap_type": null, "least_direct_gap_eV": null}, "ground_state": {"method": "r²SCAN+rVV10", "program": "dft", "energy_above_hull_meV_per_atom": 5, "band_gap_eV": 0.78, "magnetic_order": "antiferromagnetic", "kind_of_order_is_decided_in_this_method": false}, "notes_on_the_results": {"notes": ["Whether the gap is direct is left open, since the calculated cell, of 32 atoms, is nearly 8 copies of a smaller one, whose bands it folds together.", "The remaining notes are on the crystal's structure and ground state.", "The magnetic order is undecided, since the states that were compared may fill their orbitals differently."]}, "run_times": {"this_property": ["HSE06 single point with band energies (32 atoms, 8 k-points, bands at 5 k-points, spin-polarised): 13 min on 32 vCPUs (Intel Xeon)."]}}